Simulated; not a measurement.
{"formula": "CsCeAgSe3", "space_group": "P2_1/m", "property": "effective masses", "method": {"name": "r²SCAN+rVV10 without spin–orbit coupling or phonons, as the bare bands' conductivity masses, averaged over each edge's carriers at 300 K", "program": "The DFT code and BoltzTraP2 26.3.1"}, "notes": ["A carrier's mass is the harmonic mean over directions.", "The distance to the next band is the least at one k-point, among the states within 0.1 eV of the edge.", "A density-of-states mass gives the effective density of states at 300 K, and can lie under the conductivity mass where a band isn't parabolic.", "Values are capped at 50 mₑ. A heavier mass is only rough, and the interpolation's noise can make it far too light.", "Coordinates of k are in the reciprocal axes of the conventional cell.", "The remaining notes are on the crystal's structure and ground state.", "r²SCAN leaves the 4f electron of trivalent Ce at the Fermi level, which can make an insulator a metal. A partly filled 4f shell has several states in r²SCAN, and a calculation can end in one that is up to 0.1 eV per atom above the lowest.", "r²SCAN+rVV10 puts Cu's and Ag's filled d levels too high, so such a compound's gap is typically 0.6 to 1.1 eV too narrow, and can close."], "caution": "Some of these results are doubtful; see the notes after them.", "values": {"electron_mass_mₑ": "over 50", "electron_masses_by_direction_mₑ": {"along b": 34, "along [101]": "over 50", "at 5° from [10−1]": "over 50"}, "electron_density_of_states_mass_mₑ": 32, "effective_density_of_conduction_states_at_300_K_per_cm3": 4.6e+21, "conduction_bottom_at": "zone-boundary point k = (0.5, 0, 0)", "distance_to_the_next_conduction_band_eV": 0.0, "hole_mass_mₑ": 1.6, "hole_masses_by_direction_mₑ": {"along b": 0.53, "at 4° from [101]": "over 50", "at 2° from [10−1]": "over 50"}, "hole_density_of_states_mass_mₑ": 4.6, "effective_density_of_valence_states_at_300_K_per_cm3": 2.5e+20, "valence_top_at": "Γ", "distance_to_the_next_valence_band_eV": 0.33}, "structure": {"cell": {"a": 9.27, "b": 4.3, "c": 10.144, "beta": 110.37}, "sites": [["Cs", "2e", 0.2257, 0.25, 0.2625], ["Ag", "2e", 0.0775, 0.25, 0.5967], ["Ce", "2e", 0.6866, 0.25, 0.1552], ["Se", "2e", 0.1199, 0.25, 0.8692], ["Se", "2e", 0.5273, 0.25, 0.8543], ["Se", "2e", 0.7688, 0.25, 0.447]], "relaxed_in": "r²SCAN+rVV10", "starting_structure": "a calculated one from the Alexandria database"}, "ground_state": {"method": "r²SCAN+rVV10", "program": "dft", "energy_above_hull_meV_per_atom": 37, "magnetic_order": "none"}, "notes_on_the_results": {"notes": ["Electrons, whose edge lies at the zone-boundary point k = (0.5, 0, 0): 33.6 mₑ along b, 160 along [101] and 2900 at 5° from [10−1], with a harmonic mean of 83. Their density-of-states mass, with all bands and valleys, is 32.2 mₑ. At the edge's own wavevector, the next band lies 0.06 eV higher. Among the states within 0.1 eV of the edge, that vertical distance falls to zero.", "Holes, whose edge lies at Γ: 0.53 mₑ along b, 64 at 4° from [101] and 280 at 2° from [10−1], with a harmonic mean of 1.59. Their density-of-states mass, with all bands and valleys, is 4.59 mₑ. At the edge's own wavevector, the next band lies 0.41 eV lower. Among the states within 0.1 eV of the edge, that vertical distance falls to about 0.33 eV.", "HSE06 puts the conduction bottom near k = (0.44, 0.46, −0.44), so the electrons' masses may differ from these.", "The gap of these bands, 0.42 eV, is well under HSE06's with spin–orbit coupling, 1.03, so their edges may be other states than the real ones, or have other shapes.", "The conduction band may be cerium's 4f, which r²SCAN misplaces.", "The remaining notes are on the crystal's structure and ground state.", "The crystal lies 37 meV per atom above another structure of this formula, one built by analogy with a form of CsAgUSe₃, in space group Cmcm.", "Its Ce comes out tetravalent, with no moment, which is doubtful in a compound without N, O, F or Cl: in our tests Ce was trivalent in all 30 such compounds that had a gap and a measured structure, though most of their formulas ask for that. So the real crystal, if it exists, may have moments on Ce, and then a narrower gap or none, whatever the method's usual error."], "on_the_method": {"known_error": "We have no test on bands as narrow as its electrons', whose masses depend strongly on the functional, and whose real carriers often hop as small polarons."}}, "run_times": {"this_property": ["r²SCAN+rVV10 single point with band energies, 6 runs (12 atoms, 60 k-points): from 13 s (bands at 46 k-points) to 41 s (bands at 255 k-points) on 16 vCPUs, summing to 2.5 min.", "r²SCAN+rVV10 single point with band energies (12 atoms, 60 k-points, bands at 1 k-point): 35 s on 4 vCPUs (Intel Xeon).", "BoltzTraP2, band interpolation and Boltzmann transport (12 atoms, 15 bands, 537 irreducible k-points): 22 s on 4 vCPUs (AMD EPYC).", "Together these used 44 vCPU-minutes."]}}